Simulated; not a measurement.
{"formula": "CaMg2Al2", "space_group": "I4/mmm", "property": "relaxed structure and formation energy", "method": {"name": "r²SCAN", "program": "dft", "known_error": "On alloys and other crystals with few anions or none in our tests, it missed measured formation enthalpies by 0.05 eV per atom and volumes by 1.5% on average. Its competing phases and elements may have used any of our builds. Put on one zero, their energies agreed within 0.13 meV per atom in nine of ten, but about one magnetic run in fifty ended in another state."}, "notes": ["A learned potential took the relaxation's first steps, and DFT finished it. No distortion of lower symmetry was looked for, except any that an order of spins or orbitals brings, so the crystal may be unstable against one.", "The hull is built from a list of measured and predicted phases of these elements, in the same method. Most of those were relaxed by a learned potential and then loosely by DFT, which in a few left the potential's cell as it was.", "The states at the Fermi level are averaged over about 0.1 eV.", "The formation energy is relative to fcc Ca, hcp Mg and fcc Al.", "Our list of phases has no other structure of this formula, so none was compared."], "values": {"formation_energy_eV_per_atom": -0.123, "energy_above_hull_meV_per_atom": 95, "cohesive_energy_eV_per_atom": 2.66, "band_gap_eV": 0.0, "states_at_fermi_level_per_eV_per_atom": 0.47, "unenhanced_sommerfeld_coefficient_mJ_per_K2_per_mol_of_atoms": 1.12, "density_g_per_cm3": 1.97, "volume_Å3_per_atom": 24.11, "magnetic_order": "none", "dimensions_of_bonding": 3, "is_polar": false, "nearest_neighbours_Å": {"Al–Al": 2.55, "Mg–Al": 2.86, "Ca–Al": 3.37}, "neighbours": {"Ca": "8 Al at 3.37 Å and 8 Mg at 3.80 Å", "Mg": "4 Al at 2.86 Å, 4 Mg at 3.12 Å and 4 Ca at 3.80 Å [distorted cuboctahedron]", "Al": "1 Al at 2.55 Å, 4 Mg at 2.86 Å and 4 Ca at 3.37 Å"}, "lowest_mixture_of_other_formulas": [{"formula": "CaAl2", "space_group": "Fd-3m", "share_of_atoms": 0.6, "formation_energy_eV_per_atom": -0.363, "structure_is_from": "the Materials Project"}, {"formula": "Mg", "share_of_atoms": 0.4}], "energy_above_that_mixture_meV_per_atom": 95}, "structure": {"cell": {"a": 4.412, "c": 12.386}, "sites": [["Ca", "2a", 0, 0, 0], ["Mg", "4d", 0, 0.5, 0.25], ["Al", "4e", 0, 0, 0.3969]], "relaxed_in": "r²SCAN", "before_relaxation": {"source": "a calculated one from the Alexandria database", "space_group": "I4/mmm", "cell": {"a": 4.401, "c": 12.5}, "sites": [["Ca", "2a", 0, 0, 0], ["Mg", "4d", 0, 0.5, 0.25], ["Al", "4e", 0, 0, 0.3973]]}}, "notes_on_the_results": {"notes": ["No lower state came from starting with parallel or opposed spins."]}, "run_times": {"relaxation_and_ground_state": ["The learned potential PET-MAD, first guess at the structure, which DFT may not use (5 atoms): 17 s on 4 vCPUs (AMD EPYC).", "r²SCAN single point, 10 runs: from 6 s (5 atoms, 72 k-points, spin-polarised) to 16 s (10 atoms, 128 k-points, spin-polarised, light settings) on 4 vCPUs (AMD EPYC), summing to 98 s.", "r²SCAN relaxation (5 atoms, 288 k-points, 6 steps): 12 s on 4 vCPUs (AMD EPYC).", "r²SCAN relaxation (5 atoms, 800 k-points, 5 steps): 7 s on 16 vCPUs (AMD EPYC).", "r²SCAN single point with band energies (5 atoms, 400 k-points, bands at 172 k-points): 11 s on 4 vCPUs (AMD EPYC).", "Together these used 11 vCPU-minutes."]}}